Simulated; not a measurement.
{"formula": "ZrCoCuAl", "space_group": "F-43m", "property": "plasma frequency and Fermi velocity", "method": {"name": "r²SCAN", "program": "The DFT code and BoltzTraP2 26.3.1", "known_error": "In our tests on 28 metals, its plasma frequencies missed the measured ones by 13% in the median and were mostly too high, most of all in the magnets Fe and FeSn, at 1.7 and 2.6 times the measured."}, "notes": ["BoltzTraP2 interpolated the bands from 1248 irreducible k-points. The sums over the Fermi surface are at 300 K, without spin–orbit coupling, averaged over magnetic domains. The plasma frequency is Drude's, unscreened. All electrons are taken to have one mean free path λ, which isn't calculated. Correlations that make electrons heavier are left out.", "These are the figures of the magnetic order that is given, and can change much with that order.", "The remaining notes are on the crystal's structure and ground state.", "r²SCAN puts the magnetic metals Cr, Fe and Co too low in energy beside many of their compounds, so one that has been made can seem unstable, most of all where that element is among its competing phases.", "r²SCAN can give a metal moments that are too large, or that the real one lacks, and can choose the wrong order."], "caution": "The crystal's structure or ground state is in some doubt; see the notes after the results.", "values": {"plasma_frequency_eV": 2.03, "rms_fermi_velocity_1e5_m_per_s": 2.87, "resistivity_times_mean_free_path_1e-16_ohm_m2": 37.5}, "structure": {"cell": {"a": 6.166}, "sites": [["Zr", "4a", 0, 0, 0], ["Co", "4c", 0.25, 0.25, 0.25], ["Cu", "4d", 0.75, 0.75, 0.75], ["Al", "4b", 0.5, 0.5, 0.5]], "relaxed_in": "r²SCAN", "starting_structure": "a calculated one from the Open Quantum Materials Database"}, "ground_state": {"method": "r²SCAN", "program": "dft", "energy_above_hull_meV_per_atom": 51, "magnetic_order": "antiferromagnetic"}, "notes_on_the_results": {"notes": ["On their own k-mesh, these sums have 0.28 states per eV and atom at the Fermi level.", "The remaining notes are on the crystal's structure and ground state.", "In its magnetic order, a distortion strains the crystal by up to 0.4% and shifts atoms by up to 0.02 Å, which is averaged out in the structure that is given."]}, "run_times": {"this_property": ["r²SCAN single point with band energies, 8 runs (8 atoms, 864 k-points, spin-polarised): from 16 s (bands at 88 k-points) to 36 s (bands at 320 k-points) on 16 vCPUs (AMD EPYC), summing to 3.7 min.", "BoltzTraP2, band interpolation and Boltzmann transport, 4 runs (8 atoms, 8 bands): from 4 s (88 irreducible k-points) to 16 s (1,248 irreducible k-points) on 4 vCPUs, summing to 34 s.", "Together these used 61 vCPU-minutes."]}}